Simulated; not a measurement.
{"film": "amorphous In–Ga–Zn oxide (In:Ga:Zn = 2:3:1)", "defect": "one H in an oxygen vacancy", "method": "Plane-wave PAW DFT in VASP 6.6.1, with the potentials In_d, Ga_d_GW, Zn, O and H, at 450 eV, in a periodic amorphous cell of about 72 metal atoms, made self-consistent at the one k-point (¼, ¼, ¼). Each run begins with a rough one in PBEsol, which in a charged cell gives a BRMIX warning, as it starts from neutral atoms. Every run is a single point at a structure that r²SCAN relaxed in our DFT code, in a cell that a learned potential had quenched. A defect's structure is a minimum from a search about one site. It needn't be the lowest there, nor its charge the stable one. The cell has one defect for about 100 O, and a uniform background cancels any charge. Its O are matched to the perfect film's by the least movement, which also names any vacant site, and a distance from the defect is from the nearest of that site and its H. r²SCAN and LAK are meta-GGAs, and HSE06 is a screened hybrid. A shift is a core electron's binding energy, as XPS sees it, less its element's mean in the perfect cell. An initial-state shift has no hole, and is that of the depth of r²SCAN's 1s level, for the metals too. A shift with the hole comes from the cost in total energy of taking an electron from one atom's O 1s, In 3d, Ga 2p or Zn 2p shell and out of the cell, while the valence electrons relax, without spin, and the atoms and the other core electrons are held. That cost less the 1s level's depth is set against its mean over eight O, or two atoms of that metal, drawn at random from the perfect cell, and the difference is added to the initial-state shift. A defect's cell is aligned with the perfect one on the levels of the half of the atoms that lie furthest from the defect. The atoms described are any hydroxyl's O, the nearest metal to any H on metal and, where electrons are trapped, the nearby metal or pair of metals whose spheres gain most s electrons in r²SCAN. Beside an H, those must also match the metals that hold the electrons in our DFT code. If that leaves no O or no metal, the most changed one is added, which is that within 4 Å whose 1s level the defect moves most, up or down. In, Ga and Zn count as bonded to O within 2.65, 2.35 and 2.5 Å, and to H within 2.45, 2.2 and 2.25, and H to O within 1.3.", "film's_making": "The film is modelled by 8 cubic, periodic and stoichiometric cells of 174 atoms, with no surface and no hydrogen of their own. A learned potential cooled each from a melt, at 10 K/ps from 1,900 to 700 K, at no pressure. r²SCAN relaxed the cells to zero pressure, though a cube keeps a shear stress of about 1 GPa, and aged them: it put a vacancy (neutral, and +2) or a proton at each O, or a hydride beside each metal atom, relaxed, undid that and relaxed again, and kept any form that was over 0.04 eV lower with no O–O or metal–metal bond. A wider search can still find lower ones. A sputtered or ALD film isn't made so, and its structure may differ.", "known_errors": "An initial-state shift can have the wrong sign beside a defect: in our first 450 or so defects, r²SCAN's hole added 0.4 to 1.0 eV at a hydroxyl, and took 0.3 to 1.0 eV from a metal with trapped electrons, 0.2 ± 0.1 from a hydride's metal and 0.1 ± 0.2 from an O beside a vacancy. Beside a charged defect that was alone, with no free carriers, the shifts would be roughly 0.2 eV higher for each positive charge and lower for each negative one, which can be 100% of them, and that isn't added. The few drawn atoms leave the zero of the shifts with a hole unsure by about 0.04 eV, or 8% of a shift of 0.5 eV. In five defects' cells, a cutoff of 600 eV or four k-points moved r²SCAN's shifts by at most 0.01 eV, or 2% of their mean size. Between gases, such shifts were within about 5% of those of PySCF with all electrons, though each metal had only two or three gases. No larger cell was tried, and no second code has repeated a film.", "lab_check": "Against hydroxyls' measured O 1s shifts in eight crystalline hydroxides and oxyhydroxides, r²SCAN's were 14% (0.16 eV) off on average, mostly too small, which passes our bar of 25%. LAK's and HSE06's were 12% off. In amorphous InGaZnO₄, ZnGa₂O₄ and ZnAl₂O₄, seven separations of O 1s from a metal's line, less the same in that metal's own oxide, were 92% (0.23 eV) off in r²SCAN, which misses that bar, though the sources themselves scatter by 0.1 to 0.3 eV. The shifts of metal–metal bonds in GaSe and InSe had the right sign and were 33% too small, but are too few for a test. No shift at a vacancy or a hydride was checked.", "series": "XPS shifts: single H atoms in oxygen vacancies in amorphous In–Ga–Zn oxide (In:Ga:Zn = 2:3:1)", "cell": {"name": "cell 1, site 167", "atoms_with_no_defect": "In24 Ga36 Zn12 O102", "side_Å": 13.03, "film's_density_g/cm³": 5.81}, "charge": "+1", "hydrogen_is": "H on metal", "metals_about_the_vacant_site_in_the_perfect_film": "InGa2Zn", "atoms_within_4_Å_of_the_defect_or_described_below,_by_their_numbers_in_this_cell,_xyz_in_Å": "the vacant site: -0.69 -0.51 -1.07; H 173: 0.00 0.00 0.00; Ga 49: 1.36 0.43 0.74; Ga 46: -1.48 1.11 -0.23; O 114: -1.07 -1.83 -2.46; O 159: -2.33 -0.62 0.12; O 100: -0.38 1.56 -1.74; Ga 56: -2.61 -1.60 -1.44; Zn 70: 0.32 -2.52 -1.08; O 73: 1.31 -1.13 1.75; O 171: -1.01 2.01 1.34; In 3: 1.29 0.44 -2.53; O 161: 2.42 0.79 -0.75; O 139: 1.74 -1.55 -1.81; Zn 68: -0.54 -1.95 2.25; O 109: 1.65 1.93 1.79; O 83: -0.41 -3.24 0.62; O 120: -3.08 1.81 -0.83; Ga 34: -0.31 -1.76 -4.24; O 72: -1.56 -0.36 3.11; O 112: 0.59 -0.19 -4.44; O 129: -4.22 -0.78 -1.89; Ga 40: 0.45 3.37 1.31; Ga 57: -1.40 1.48 3.11; O 145: -3.01 -3.41 -1.30; Ga 54: -0.34 3.38 -2.03", "about_this_form": ["The film doesn't go back once this defect is undone, so its changes include a lasting rearrangement."], "atoms": [{"line": "O 1s of atom 159", "is": "the most changed O within 4 Å", "neighbours_(and_how_many_O_each_metal_has)": "Ga at 1.87 Å (4 O), Ga at 1.96 Å (4 O), In at 2.18 Å (5 O)", "from_the_defect_Å": 2.03, "in_the_perfect_film": "Ga at 2.01 Å (5 O), In at 2.04 Å (5 O), Ga at 2.08 Å (5 O), Ga at 2.18 Å (5 O)", "moved_from_there_Å": 0.68, "initial-state_shift_in_r²SCAN_eV": 0.78, "of_which_the_change_from_the_perfect_film_eV": 1.04, "shift_with_the_hole_eV": {"r²SCAN": 0.66, "LAK": 0.69, "HSE06": 0.72}}, {"line": "Ga 2p of atom 49", "is": "the nearest metal to an H on metal", "neighbours": "O at 1.85, 1.86 and 1.86 Å; H at 1.61 Å; nearest metal Ga at 3.08 Å", "from_the_defect_Å": 1.61, "in_the_perfect_film": "O at 1.80, 1.85, 1.87 and 1.89 Å; nearest metal Ga at 3.02 Å", "moved_from_there_Å": 0.34, "initial-state_shift_in_r²SCAN_eV": 0.34, "of_which_the_change_from_the_perfect_film_eV": 0.23, "shift_with_the_hole_eV": {"r²SCAN": 0.13, "LAK": 0.13, "HSE06": 0.13}}], "other_atoms_within_4_Å": {"columns": "the atom (and its neighbours), its distance from the defect in Å, its initial-state shift in r²SCAN, and the change in that from the perfect film, in eV", "rows": ["Ga 46 (4 O and 1 H, was 5 O) 1.87 0.30 0.49", "O 114 (Ga2Zn) 1.96 0.75 0.97", "O 100 (InGa2) 2.20 0.30 0.76", "Ga 56 (4 O, was 5 O) 2.24 0.73 0.69", "Zn 70 (4 O) 2.24 0.69 0.29", "O 73 (Ga2Zn, was Ga2Zn2) 2.46 0.23 -0.49", "O 171 (Ga3) 2.62 0.12 -0.37", "In 3 (5 O, was 6 O) 2.64 0.23 0.28", "O 161 (InGa2) 2.65 0.23 -0.02", "O 139 (InGaZn) 2.74 -0.10 0.22", "Zn 68 (5 O) 3.02 0.49 -0.10", "O 109 (InGa2, was In2Ga) 3.11 0.27 0.55", "O 83 (GaZn3) 3.22 0.71 0.10", "O 120 (Ga2Zn) 3.34 -0.11 0.30", "Ga 34 (4 O) 3.43 -0.14 0.15", "O 72 (InGa2Zn, was InGaZn) 3.50 0.10 0.57", "O 112 (In2GaZn, was InGaZn) 3.63 -0.02 -0.01", "O 129 (Ga3) 3.63 1.11 0.90", "Ga 40 (5 O, was 4 O) 3.64 0.05 -0.27", "Ga 57 (4 O) 3.71 -0.19 -0.04", "O 145 (InGaZn2) 3.72 0.92 0.88", "Ga 54 (4 O) 3.96 -0.31 0.24"]}, "initial-state_shifts_in_r²SCAN_of_the_cell's_101_O": {"mean_change_from_the_perfect_film_of_the_14_within_4_Å_eV": 0.39, "greatest_eV": {"here": 1.15, "at_the_same_sites_in_the_perfect_film": 1.22}, "number_over_+0.8_eV": {"here": 4, "at_the_same_sites_in_the_perfect_film": 3}}, "rough_addition_to_the_shifts_beside_the_defect_if_it_were_alone,_with_no_background_or_free_carriers,_as_a_point_charge_in_the_film's_calculated_static_permittivity_eV": 0.2, "mean_seconds_for_one_hole_on_16_vCPUs,_with_the_last_two_starting_from_r²SCAN's_orbitals": {"the start in PBEsol": 325, "r²SCAN": 524, "LAK": 576, "HSE06": 3148}, "run_times": ["r²SCAN ground state, with core levels and field gradients, in VASP, 2 runs (174 atoms): 530 to 662 s each on 16 vCPUs (AMD EPYC, Intel Xeon).", "single points with a core hole in r²SCAN, then LAK, then HSE06, in VASP, 2 runs (174 atoms): 4,123 to 5,026 s each on 16 vCPUs (AMD EPYC, Intel Xeon).", "LAK ground state, with core levels and field gradients, in VASP (174 atoms): 797 s on 16 vCPUs (Intel Xeon).", "HSE06 ground state, with core levels and field gradients, in VASP (174 atoms): 2,455 s on 16 vCPUs (Intel Xeon)."]}